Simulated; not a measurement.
{"formula": "MgCo4O8", "space_group": "C2/m", "property": "magnetic ordering temperature, exchange couplings and magnons", "method": {"name": "r²SCAN+U (U = 2.3 eV on Co) fit to collinear orders' energies, with a classical Monte Carlo", "program": "The DFT code and UppASD 6.0.2", "known_error": "On oxides and fluorides with a U it was mostly too low, and came within a quarter of the measured ordering temperature for 7 of 9 in our first test but only 1 of 11 in a second, where it gave 0.1 to 2 times the measured one, and it was far too high for a ferromagnetic iodide."}, "notes": ["The couplings are from the energies of collinear orders, with the relaxed crystal held. 18 runs were made, in cells of up to 52 atoms. The k-meshes have 16 to 32 points.", "The magnons are from linear spin-wave theory without anisotropy.", "The Curie–Weiss temperature is much rougher than an ordering temperature, and can have the wrong sign where couplings compete.", "A coupling's neighbours are the number of such pairs that an atom of its first site has, on average.", "With the same couplings, quantum spins S would have mean-field and Curie–Weiss temperatures (S + 1)/S times as large as these classical ones.", "With a U the couplings and magnons may still be too strong. Classical spins order too low, which can hide that in the temperature.", "An element's sites are numbered as they come in the structure.", "The remaining notes are on the crystal's structure and ground state.", "In our tests on oxides, the gap in r²SCAN with a U missed measured ones by 0.5 eV on average, and was about as often too wide as too narrow.", "r²SCAN+U can choose the wrong magnetic order, or give one to a crystal that really has none.", "With a U, an order of the d orbitals can distort a crystal far more than it really does."], "caution": "Some of these results are doubtful; see the notes after them.", "values": {"neel_temperature_K": 62, "mean_field_temperature_K": 112, "curie_weiss_temperature_K": -54, "model_keeps_the_order": true, "magnon_bandwidth_meV": 68, "fastest_magnon_speed_km_per_s": 22, "slowest_magnon_speed_km_per_s": 4.1, "mean_spins_with_what_they_induce_μB": {"Co3": 1.0}, "chief_couplings": [{"pair": "Co3–Co3", "distance_Å": 2.8, "neighbours": 2, "spins": "opposed", "J_meV": -9.2}, {"pair": "Co3–Co3", "distance_Å": 4.84, "neighbours": 2, "spins": "opposed", "J_meV": -1.3}, {"pair": "Co3–Co3", "distance_Å": 5.59, "neighbours": 2, "spins": "parallel", "J_meV": 2.5}, {"pair": "Co3–Co3", "distance_Å": 5.59, "neighbours": 2, "spins": "parallel", "J_meV": 1.6}, {"pair": "Co3–Co3", "distance_Å": 5.59, "neighbours": 2, "spins": "parallel", "J_meV": -0.25}, {"pair": "Co3–Co3", "distance_Å": 5.79, "neighbours": 2, "spins": "opposed", "J_meV": -0.07}, {"pair": "Co3–Co3", "distance_Å": 5.84, "neighbours": 2, "spins": "opposed", "J_meV": -0.12}]}, "structure": {"cell": {"a": 9.672, "b": 5.593, "c": 5.794, "beta": 123.2}, "sites": [["Mg", "2a", 0, 0, 0], ["Co", "2c", 0, 0, 0.5], ["Co", "2d", 0, 0.5, 0.5], ["Co", "4f", 0.25, 0.25, 0.5], ["O", "4i", 0.2331, 0, 0.6928], ["O", "4i", 0.2616, 0, 0.2931], ["O", "8j", 0.0201, 0.2455, 0.295]], "relaxed_in": "r²SCAN+U (U = 2.3 eV on Co)", "starting_structure": "a calculated one from the Alexandria database"}, "ground_state": {"method": "r²SCAN+U", "program": "dft", "energy_above_hull_meV_per_atom": 97, "magnetic_order": "antiferromagnetic"}, "notes_on_the_results": {"notes": ["They are fitted to E = −Σ J e·e over pairs of unit vectors, so a positive J favours parallel spins. There are 10 couplings, out to 6.4 Å, which take in those of longer bonds. Of the couplings, 3 are too small to tell from none, and taken as none. The fit misses the energies by 0.09 meV per spin, where those energies span 27 meV per spin.", "All of one atom's couplings add up to: Co3 +29.0 meV. In such a sum each counts as positive where it favours this order. In the model, parallel spins lie 21 meV per spin above this order, with the structure held.", "In the model this order is stable against every small turn, so no spiral, canting or other order lies lower.", "In one direction its order has next to no stiffness, since its layers or chains are hardly coupled or since couplings cancel, and a lone layer or chain of such spins never quite orders. So the Monte Carlo's figure is only an estimate: the temperature at which the order spreads across the finite sample that was simulated, or across one of its layers. Whether and where the real crystal orders would depend on its anisotropy and on quantum fluctuations, which are left out.", "The remaining notes are on the crystal's structure and ground state.", "The crystal's structure is within 0.1 Å of space group R-3m.", "The crystal's relaxation began in space group R-3m with 13 atoms in the primitive cell, and didn't keep that symmetry."]}, "run_times": {"this_property": ["r²SCAN+U single point, 18 runs (spin-polarised): from 16 s (26 atoms, 32 k-points) to 3.2 min (52 atoms, 16 k-points) on 16 vCPUs, summing to 21 min.", "UppASD, classical Heisenberg Monte Carlo temperature scan with the model's ground state and spin waves (4 spins and 28 couplings per cell, supercells of some thousands of spins): 53 s on 16 vCPUs (Intel Xeon).", "Together these used 5.9 vCPU-hours."]}}